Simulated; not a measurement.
{"formula": "Zr5CoPb3", "space_group": "P6_3/mcm", "property": "electric field gradients and quadrupole couplings", "method": {"name": "r²SCAN", "program": "dft", "known_error": "In our tests on 74 crystals, none a known magnet or with a U, 83 quadrupole couplings lay typically 10% from the measured ones, but small ones can be far off, and in four salts with nearly degenerate d orbitals Fe's Mössbauer splittings were mostly 1.6 to 3 times too large."}, "notes": ["The gradients are for atoms at rest. Vzz is the tensor's principal value of largest size. A coupling is the size of eQVzz/h, for the isotope's tabulated quadrupole moment Q (Stone, IAEA, INDC(NDS)-0833, 2021). A site's number counts its element's sites in the structure's order.", "Spin–orbit coupling is left out, which can move the gradients at and beside Pb. In our tests it moved some heavy elements' by next to nothing, and Bi's in Bi₂Se₃ by over half.", "We haven't compared a gradient at Pb with measurement, so the known error doesn't cover it.", "The gradients are those of the magnetic state, whose order, uneven filling of the orbitals or slight distortion can give a site a gradient or an asymmetry that the structure's symmetry forbids. Where it makes a site's atoms differ, the largest is given. An NQR line leaves out the hyperfine field of that order, which would split it.", "The remaining notes are on the crystal's structure and ground state.", "r²SCAN can give a metal moments that are too large, or that the real one lacks, and can choose the wrong order."], "caution": "Some of these results are doubtful; see the notes after them.", "values": {"sites": {"Zr1": {"Vzz_1e21_V_per_m2": -2.12, "asymmetry": 0.0, "isotope": "91Zr", "quadrupole_coupling_size_MHz": 9.02, "highest_NQR_line_MHz": 2.71}, "Zr2": {"Vzz_1e21_V_per_m2": -2.59, "asymmetry": 0.73, "isotope": "91Zr", "quadrupole_coupling_size_MHz": 11.0, "highest_NQR_line_MHz": 3.05}, "Co": {"Vzz_1e21_V_per_m2": -1.44, "asymmetry": 0.0, "Vzz_axis": "along c", "isotope": "59Co", "quadrupole_coupling_size_MHz": 14.6, "highest_NQR_line_MHz": 3.13}, "Pb": {"Vzz_1e21_V_per_m2": -26.4, "asymmetry": 0.72}}}, "structure": {"cell": {"a": 8.772, "c": 5.904}, "sites": [["Zr", "4d", "1/3", "2/3", 0], ["Zr", "6g", 0.2448, 0, 0.25], ["Co", "2b", 0, 0, 0], ["Pb", "6g", 0.6054, 0, 0.25]], "relaxed_in": "r²SCAN", "starting_structure": "a calculated one from the Open Quantum Materials Database"}, "ground_state": {"method": "r²SCAN", "program": "dft", "energy_above_hull_meV_per_atom": 0, "magnetic_order": "ferromagnetic"}, "notes_on_the_results": {"notes": ["At Co, a coarser mesh of k-points changes the gradient by 17%.", "By Löwdin's projections, Co's d orbitals hold 7.76 electrons, and dxy + dx²−y² − (dxz + dyz)/2 − dz² is +0.01, with z along the axis of Vzz. These counts move charge from anions to cations, so they compare only between sites with like neighbours, and to about 0.03 electron. A positive imbalance makes Vzz more positive, but uneven p orbitals, which aren't counted, often outweigh it.", "At Zr1, Zr2 and Pb, a coarser mesh of k-points may change the gradient by up to a quarter, or by 0.04 × 10²¹ V/m² where it is small."]}, "run_times": {"this_property": ["r²SCAN single point with electric field gradients, 2 runs (18 atoms, spin-polarised): 70 s (324 k-points) and 1.8 min (704 k-points) on 16 vCPUs (AMD EPYC).", "r²SCAN single point (18 atoms, 432 k-points, spin-polarised): 1.7 min on 16 vCPUs (AMD EPYC).", "Together these used 75 vCPU-minutes."]}}